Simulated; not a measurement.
{"formula": "ScRhAgAu", "space_group": "Pmmm", "property": "Bader charges", "method": {"name": "r²SCAN, with Bader's analysis of the density", "program": "our DFT code", "known_error": "In our tests on over 100 crystals, our DFT code's and VASP's mean charges of an element differed by 0.01 e in the median, and by about 0.3 e at most, in perchlorates, where our DFT code's match a calculation with all the electrons."}, "notes": ["A Bader charge is not an oxidation state: in a salt it's usually smaller, and in an alloy it also counts how the atoms share the space.", "Our own script averages the atoms' charges, and gives any maximum of the density on a bond between two like atoms of a non-metal or metalloid to those atoms.", "Electrons between the atoms, as in an electride, count as an atom's unless the density has a maximum there.", "The values leave out spin–orbit coupling."], "values": {"mean_charges_e": {"Sc": 1.65, "Rh": -0.65, "Ag": -0.19, "Au": -0.81}, "mean_basin_volumes_Å3": {"Sc": 10.1, "Rh": 18.9, "Ag": 16.7, "Au": 20.6}}, "structure": {"cell": {"a": 3.873, "b": 3.982, "c": 4.289}, "sites": [["Sc", "1a", 0, 0, 0], ["Rh", "1f", 0.5, 0.5, 0], ["Ag", "1g", 0, 0.5, 0.5], ["Au", "1d", 0.5, 0, 0.5]], "relaxed_in": "r²SCAN", "starting_structure": "a calculated one from the Alexandria database"}, "ground_state": {"method": "r²SCAN", "program": "our DFT code", "energy_above_hull_meV_per_atom": 37, "magnetic_order": "none"}, "run_times": {"this_property": ["Our DFT code, r²SCAN single point with Bader charges (4 atoms, 3,168 k-points): 34 s on 4 vCPUs (AMD EPYC)."]}}